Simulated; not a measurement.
{"formula": "SrAu2Sn2", "space_group": "P2_1/m", "property": "optical response and colour of a metal", "method": {"name": "r²SCAN", "program": "dft", "known_error": "In our tests on 21 metals, its reflectance near 633 nm missed the measured one by 4 percentage points in the median, but by 19 to 28 in copper, TiN and AuAl₂, and in an earlier test by 38 in VN."}, "notes": ["The spectrum is that of independent particles, without local fields or spin–orbit coupling. The free electrons' damping isn't calculated, but taken as 0.1 eV. The transitions between bands are smeared by 0.1 eV, and their lifetimes, which would smooth peaks and dips, are left out.", "A reflectance is a flat surface's at normal incidence, and the colour is that of its mirror reflection in daylight. They and ε are means over polarisations. The film is free-standing and has that mean ε, and the sunlight is AM1.5G. The sphere is far smaller than the wavelength, and a value for a range is a mean over photon energy. The dip is the lowest clear local minimum from 390 to 750 nm, and its place is only rough.", "r²SCAN puts the filled d bands of Au too high, so any transitions from them begin too low, in a true metal by some tenths of an eV.", "The lowest plasmon is taken as the first energy at which ε₁ rises through zero with an ε₂ under 2, or under 5 if that zero is sharp. The strongest peak of energy loss can lie far higher. Over 8 eV ε₁ often grazes zero, so the plasmon can be many eV wide, and another zero could have counted. Its energy hasn't been tested against measurement."], "values": {"unscreened_plasma_energy_of_free_electrons_eV": 5.1, "least_unscreened_plasma_energy_over_polarisations_eV": 4.17, "polarisation_of_plasmon_and_onset": "in the direction in which the crystal conducts best", "lowest_plasmon_eV": 11.86, "interband_onset_eV": null, "reflectance_percent": {"450 nm": 46, "550 nm": 47, "633 nm": 58, "650 nm": 60}, "permittivity_at_633_nm": {"ε1": -6.6, "ε2": 12}, "dip_in_reflectance": {"wavelength_nm": 470, "reflectance_percent": 46}, "interband_ε2": {"0.5 eV": 64, "0.75 eV": 32, "1 eV": 23, "1.25 eV": 24, "1.5 eV": 17, "2 eV": 11, "3 eV": 13, "5 eV": 5.3}, "plasmonic_quality_−ε1/ε2_at_633_nm": 0.57, "colour_CIELAB": {"L*": 76, "a*": 7, "b*": 2, "C*": 7}, "sunlight_absorbed_by_an_opaque_piece_percent": 37, "daylight_through_a_10_nm_film_percent": 38, "width_of_hyperbolic_range_eV": 0.0, "absorption_of_a_small_sphere_in_water_um2_per_um3": {"400 to 700 nm": 21, "700 to 1350 nm": 6.0}, "mean_interband_ε2_from_800_to_2500_nm": 28}, "structure": {"cell": {"a": 4.792, "b": 4.684, "c": 11.229, "beta": 92.07}, "sites": [["Sr", "2e", 0.237, 0.25, 0.2414], ["Au", "2e", 0.2514, 0.25, 0.6361], ["Au", "2e", 0.8014, 0.25, 0.9994], ["Sn", "2e", 0.2922, 0.25, 0.8755], ["Sn", "2e", 0.7451, 0.25, 0.5025]], "relaxed_in": "r²SCAN", "starting_structure": "a guess, made by putting other elements into another crystal's structure, and relaxing or resizing it with learned potentials"}, "ground_state": {"method": "r²SCAN", "program": "dft", "energy_above_hull_meV_per_atom": 0, "magnetic_order": "none"}, "notes_on_the_results": {"notes": ["The free electrons' plasma energy is 5.10 eV (5.5 along b, 5.5 along a and 4.2 perpendicular to the ab plane). The plasmon is given for light polarised in the direction in which the crystal conducts best. With the transitions between bands, the lowest plasmon lies at 11.86 eV, where that polarisation's ε₁ rises through zero and ε₂, with the free electrons' part, is 0.95.", "Up to 8 eV, the mean ε₂ of the transitions between bands has a local peak of 13 at 2.9 eV. For light polarised in the direction in which the crystal conducts best, the ε₂ of the transitions between bands is already over 1 at 0.3 eV, the lowest energy that is looked at, so no onset is given. A clear window, in which it stays under 1 just above the plasmon, is looked for only where the plasmon lies under 5 eV.", "At 633 nm, by axis, ε is −9.7 + 12i along a, −6.4 + 14i along b and −3.6 + 8.3i along c. Depending on the polarisation, the reflectance runs from 51 to 65%, a contrast of 14 points.", "The absorption of a small sphere of it in water has no strong, clear peak between 0.5 and 5 eV, but rises to 92 μm² per μm³ by 5 eV. The sphere's plasmon needs ε₁ near −3.5 and a small ε₂.", "From 2.15 eV to 3.02 eV, ε₁ is negative for one polarisation and positive for another. But to count as hyperbolic it has to be larger in size than ε₂ in both, and no such range is 0.05 eV wide. Within that stretch it comes nearest at 2.31 eV, where ε is −4.4 + 11i perpendicular to the bc plane and 3.2 + 7.9i along c."]}, "run_times": {"this_property": ["r²SCAN single point with independent-particle optics (10 atoms, 240 k-points, 120-point k-mesh for the optics, 158 bands, k·p interpolation between the k-points): 56 s on 16 vCPUs (AMD EPYC)."]}}